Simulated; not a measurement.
{"material": "amorphous SiO₂/largely crystalline HfO₂ with an oxide layer of 50% Ga and 50% Nb", "family": "dipole layers between amorphous silica and largely crystalline hafnia", "design": {"dopant": "Ga", "codopant": "Nb", "share": 50}, "added_cations_1e14_per_cm2": {"Ga": 3.63, "Nb": 3.63}, "method": "Learned potentials made this structure. NEP89 quenched the two films, and PET-MAD relaxed them, and then, with every mass set to 25 u, melted the middle of the stack at 5000 K, held it at 3200 K for 4.5 ps, cooled it to 1400 K in 9 ps and then to 100 K, and relaxed it. r²SCAN at 500 eV (PAW, Γ point, dipole correction) then relaxed it for up to 12 steps, towards 0.12 eV/Å. Atoms tagged 0 stayed where the potentials put them, and those tagged 2 moved as one body. The undoped stacks' and crystalline oxides' values were calculated beforehand in the DFT code, with the same PAW files. A threshold shift is the vacuum step of a blank, which is the same stack with a layer of HfO₂, less this stack's.", "check_against_measurements": "This method missed its check: for six elements, differences between mean shifts were 0.32 V off, where 0.25 was allowed and predicting no change gives 0.44. That supports a large change's direction, and not its size. The other quantities are unchecked. No measured shift was compared for Ga. No measured shift was compared for Nb.", "limits": "There is no silicon channel, gate metal or fixed charge, and the layer was put at the interface by hand. The potentials have no explicit long-range electrostatics. PET-MAD's energies favour large dipoles more than r²SCAN's do, so it probably exaggerates differences between layers. The slab's free faces can set its gap. The melt's height is fixed by an assumed volume for each oxide, which the added thickness mostly repeats.", "note": "This is one small glass. Its step scatters from glass to glass by 0.6 to 1.2 V, depending on the layer, so only the mean of many is a prediction. A state's shares are as the DFT code divides it among the atoms, and another division would give other shares.", "zero_of_the_shifts": "The blank only adds HfO₂ to HfO₂, which should shift nothing, yet its vacuum step lies 0.26 ± 0.05 V from that of the stack with no layer, for an unknown cause. So the zero of these shifts is unsure by about that much, and those from the blank were mostly more negative than the measured ones. This layer's mean shift is negative from the blank and positive from the stack with no layer, so the calculation doesn't show which way it moves a threshold.", "threshold_shift_of_all_cells_V": {"mean": -0.053, "standard_error": 0.07, "cells": 127, "mean_from_the_stack_with_no_layer": 0.209}, "r2SCAN": {"vacuum_step_hafnia_less_silica_eV": -1.916, "slab_gap_eV": 3.367, "highest_filled_state_shares": {"O": 0.95, "Si": 0.03, "Hf": 0.0, "Nb": 0.0, "Ga": 0.02}, "lowest_empty_state_shares": {"O": 0.34, "Si": 0.01, "Hf": 0.07, "Nb": 0.57, "Ga": 0.02}, "threshold_shift_V": 0.276, "largest_force_left_eV_per_angstrom": 0.496, "dopants": {"Ga": {"effective_coordination_number": 3.87, "oxygen_bond_angstrom": 1.845, "share_of_its_oxygens_on_Si": 0.36, "share_of_its_oxygens_on_Hf": 0.29}, "Nb": {"effective_coordination_number": 4.4, "oxygen_bond_angstrom": 1.896, "share_of_its_oxygens_on_Si": 0.22, "share_of_its_oxygens_on_Hf": 0.5}}, "Si_O_Si_bridges": 43, "oxygens_on_one_Si": 10, "O_O_bonds": 0}, "HSE06_on_that_structure": {"vacuum_step_hafnia_less_silica_eV": -2.055, "slab_gap_eV": 4.502}, "structure_from_the_learned_potentials": {"cell_angstrom": [10.5, 10.5, 29.0], "elements": "O O Si O Si O Si O O O O Si O Si O O Si O O O O O O Si O O O O Si O O O Si Si Si O O Si O O Si O Si O O Si Si O O Si O Si Si O Si Si O O O O O O O O O O O Si O O Si Si O O Hf Hf O O O Hf Hf O O O O Hf Hf O Hf O Hf Hf O O O O O O O Hf Hf O O O O O O O O O Hf Hf O O O Hf Hf O O Hf O Hf O O O O Hf O Hf Hf O Hf Hf O O O O O Hf O Hf O O O Nb Ga O Ga O O O Ga O O O Nb O O Ga O O O O O O O Nb Nb", "tags": "000011001110110101010000001100001000010110110011101011110100011001001010111221221112122122212111212211112111122112121222212221112221122212121221111111111111111111111111", "positions_angstrom": [[2.664, 7.051, 7.558], [5.564, 3.476, 8.029], [6.219, 0.589, 7.059], [2.446, 10.055, 8.969], [4.044, 6.276, 13.452], [8.465, 0.002, 10.34], [6.163, 3.412, 6.528], [1.375, 8.033, 5.525], [7.383, 9.417, 12.906], [6.631, 6.488, 10.1], [10.128, 9.599, 12.444], [8.824, 4.387, 7.347], [2.543, 6.846, 13.571], [4.876, 3.636, 12.074], [7.292, 1.156, 8.171], [10.367, 7.041, 12.415], [5.41, 6.345, 6.035], [4.048, 7.077, 9.915], [6.736, 7.254, 5.726], [0.403, 10.419, 10.089], [0.376, 8.959, 7.776], [8.032, 5.595, 8.026], [9.531, 3.603, 8.587], [0.558, 3.048, 8.609], [3.46, 4.846, 8.607], [6.916, 9.828, 6.324], [4.534, 2.263, 12.916], [6.175, 0.718, 10.943], [0.179, 8.973, 6.178], [4.008, 6.889, 5.341], [3.392, 2.081, 8.629], [5.607, 4.732, 5.711], [0.324, 3.977, 11.298], [7.649, 8.38, 6.517], [3.836, 6.4, 8.485], [9.908, 4.815, 6.206], [5.872, 1.86, 6.062], [9.821, 0.15, 11.213], [5.21, 6.528, 7.634], [1.121, 7.926, 10.101], [7.864, 3.277, 11.843], [7.77, 8.082, 8.127], [5.391, 7.28, 10.803], [9.184, 6.988, 10.049], [9.162, 8.438, 5.879], [3.307, 0.58, 8.007], [7.891, 6.794, 9.107], [1.996, 1.123, 13.695], [9.252, 4.123, 11.765], [0.934, 4.253, 6.1], [0.729, 5.394, 10.621], [4.21, 3.451, 8.893], [7.365, 1.091, 9.855], [1.244, 3.732, 12.626], [1.071, 9.275, 9.202], [6.162, 9.891, 11.939], [0.987, 2.714, 5.479], [4.489, 3.47, 10.512], [1.383, 4.032, 7.63], [1.86, 5.415, 5.467], [4.829, 0.07, 7.755], [0.885, 2.932, 10.176], [7.785, 2.552, 10.403], [2.594, 0.757, 6.552], [7.766, 3.491, 6.547], [9.727, 10.093, 14.878], [0.278, 0.039, 5.672], [2.464, 6.873, 5.938], [5.829, 8.812, 10.795], [0.528, 1.597, 7.86], [0.109, 6.876, 10.822], [1.073, 1.298, 6.331], [4.841, 6.445, 14.874], [1.42, 7.751, 16.397], [8.411, 5.795, 19.138], [2.484, 8.84, 23.238], [1.014, 8.844, 21.845], [7.735, 1.134, 16.087], [8.984, 8.852, 21.638], [2.486, 1.839, 23.238], [8.716, 8.995, 19.536], [1.934, 8.628, 18.889], [7.316, 6.166, 17.14], [1.338, 0.092, 23.659], [2.823, 2.56, 18.185], [2.485, 5.337, 23.236], [10.402, 3.59, 22.122], [4.703, 3.606, 20.056], [7.739, 5.342, 23.222], [3.783, 7.089, 23.608], [5.148, 7.091, 22.132], [4.154, 1.691, 19.522], [3.782, 0.09, 23.613], [3.917, 7.807, 17.558], [7.45, 7.475, 19.501], [7.822, 2.403, 13.264], [8.985, 1.841, 21.64], [9.8, 5.83, 17.624], [1.017, 5.339, 21.839], [5.146, 0.091, 22.135], [3.882, 5.37, 19.441], [9.651, 8.775, 17.785], [7.773, 0.098, 18.506], [2.039, 5.669, 18.971], [3.73, 8.845, 21.652], [7.876, 3.863, 19.313], [10.027, 7.133, 19.909], [1.159, 0.138, 17.164], [6.273, 8.83, 16.487], [6.26, 8.842, 21.839], [5.149, 3.59, 22.132], [4.436, 3.184, 16.699], [2.526, 0.461, 19.805], [6.262, 1.839, 21.846], [4.64, 5.024, 17.546], [10.404, 7.091, 22.121], [3.792, 8.972, 19.494], [9.035, 7.094, 23.59], [6.592, 0.089, 23.657], [7.737, 8.842, 23.224], [8.988, 5.343, 21.637], [9.52, 0.042, 16.839], [1.338, 3.591, 23.659], [9.034, 0.094, 23.601], [3.734, 1.838, 21.652], [5.159, 10.485, 20.055], [1.14, 1.499, 18.866], [3.13, 9.693, 15.107], [7.74, 1.84, 23.228], [10.4, 0.094, 22.125], [3.782, 3.586, 23.608], [6.051, 0.181, 17.096], [8.76, 2.129, 19.509], [6.262, 5.342, 21.838], [6.593, 3.594, 23.653], [1.341, 7.088, 23.654], [4.677, 7.129, 19.988], [9.033, 3.592, 23.593], [0.833, 7.054, 18.29], [3.734, 5.337, 21.652], [5.493, 6.964, 16.633], [1.016, 1.842, 21.843], [6.594, 7.093, 23.652], [10.095, 0.211, 19.96], [2.535, 9.215, 16.748], [8.953, 8.779, 13.648], [4.076, 10.242, 17.785], [0.763, 6.693, 13.984], [0.02, 3.017, 19.886], [6.087, 3.47, 15.506], [4.861, 1.154, 15.572], [8.832, 6.069, 16.043], [6.458, 4.081, 12.076], [0.751, 5.111, 14.981], [5.016, 6.957, 12.332], [7.744, 2.819, 15.089], [8.651, 4.369, 15.351], [10.012, 1.505, 12.077], [0.145, 0.73, 13.66], [9.473, 7.297, 14.772], [4.017, 4.72, 12.927], [10.351, 2.266, 14.862], [5.509, 2.03, 17.981], [4.849, 10.107, 12.93], [2.901, 3.151, 15.37], [9.806, 1.8, 17.789], [1.272, 3.426, 14.471], [3.872, 0.814, 13.975]]}, "structure_after_r2SCAN": {"cell_angstrom": [10.5, 10.5, 29.0], "elements": "O O Si O Si O Si O O O O Si O Si O O Si O O O O O O Si O O O O Si O O O Si Si Si O O Si O O Si O Si O O Si Si O O Si O Si Si O Si Si O O O O O O O O O O O Si O O Si Si O O Hf Hf O O O Hf Hf O O O O Hf Hf O Hf O Hf Hf O O O O O O O Hf Hf O O O O O O O O O Hf Hf O O O Hf Hf O O Hf O Hf O O O O Hf O Hf Hf O Hf Hf O O O O O Hf O Hf O O O Nb Ga O Ga O O O Ga O O O Nb O O Ga O O O O O O O Nb Nb", "tags": "000011001110110101010000001100001000010110110011101011110100011001001010111221221112122122212111212211112111122112121222212221112221122212121221111111111111111111111111", "positions_angstrom": [[2.664, 7.051, 7.558], [5.564, 3.476, 8.029], [6.219, 0.589, 7.059], [2.446, 10.055, 8.969], [4.264, 6.458, 13.323], [8.218, -0.028, 10.244], [6.163, 3.412, 6.528], [1.375, 8.033, 5.525], [6.959, 9.844, 12.918], [6.666, 6.565, 10.062], [9.591, 9.149, 12.029], [8.824, 4.387, 7.347], [2.841, 7.098, 13.599], [4.954, 3.81, 11.978], [7.292, 1.156, 8.171], [10.694, 6.903, 12.539], [5.41, 6.345, 6.035], [4.067, 7.093, 9.908], [6.736, 7.254, 5.726], [0.231, 10.414, 9.986], [0.376, 8.959, 7.776], [8.032, 5.595, 8.026], [9.531, 3.603, 8.587], [0.558, 3.048, 8.609], [3.46, 4.846, 8.607], [6.916, 9.828, 6.324], [4.598, 2.476, 12.851], [5.958, 0.937, 10.751], [0.179, 8.973, 6.178], [4.008, 6.889, 5.341], [3.392, 2.081, 8.629], [5.607, 4.732, 5.711], [0.358, 4.13, 11.188], [7.649, 8.38, 6.517], [3.836, 6.4, 8.485], [9.908, 4.815, 6.206], [5.872, 1.86, 6.062], [9.582, -0.057, 11.078], [5.21, 6.528, 7.634], [1.147, 8.018, 10.171], [7.876, 3.386, 11.69], [7.77, 8.082, 8.127], [5.448, 7.422, 10.684], [9.197, 7.034, 10.138], [9.162, 8.438, 5.879], [3.307, 0.58, 8.007], [7.961, 6.814, 9.112], [1.855, 1.383, 13.497], [9.287, 4.166, 11.662], [0.934, 4.253, 6.1], [0.727, 5.504, 10.465], [4.21, 3.451, 8.893], [7.265, 1.176, 9.795], [1.223, 3.914, 12.557], [1.053, 9.301, 9.197], [5.886, 10.112, 11.726], [0.987, 2.714, 5.479], [4.52, 3.515, 10.474], [1.383, 4.032, 7.63], [1.86, 5.415, 5.467], [4.829, 0.07, 7.755], [0.909, 2.981, 10.176], [7.778, 2.615, 10.297], [2.594, 0.757, 6.552], [7.766, 3.491, 6.547], [9.648, 10.194, 14.547], [0.278, 0.039, 5.672], [2.464, 6.873, 5.938], [5.814, 8.967, 10.582], [0.528, 1.597, 7.86], [0.15, 6.974, 10.919], [1.073, 1.298, 6.331], [5.135, 6.487, 14.702], [1.097, 7.897, 15.765], [8.201, 5.889, 18.862], [2.251, 9.01, 22.812], [0.78, 9.013, 21.418], [7.566, 1.166, 15.806], [8.751, 9.021, 21.211], [2.253, 2.008, 22.811], [8.449, 9.134, 19.154], [1.629, 8.795, 18.371], [7.027, 6.138, 17.048], [1.105, 0.261, 23.232], [2.555, 2.728, 17.867], [2.252, 5.506, 22.809], [10.168, 3.759, 21.696], [4.444, 3.778, 19.653], [7.505, 5.511, 22.796], [3.55, 7.258, 23.182], [4.915, 7.26, 21.706], [3.882, 1.859, 19.138], [3.549, 0.259, 23.187], [3.572, 7.972, 17.068], [7.246, 7.58, 19.245], [7.776, 2.468, 13.069], [8.752, 2.01, 21.214], [9.508, 5.979, 17.266], [0.784, 5.508, 21.413], [4.913, 0.26, 21.709], [3.553, 5.518, 19.066], [9.393, 8.905, 17.403], [7.531, 0.32, 18.313], [1.739, 5.851, 18.514], [3.497, 9.014, 21.226], [7.607, 3.967, 19.001], [9.845, 7.296, 19.508], [0.951, 0.314, 16.756], [6.124, 8.931, 16.495], [6.027, 9.011, 21.413], [4.916, 3.759, 21.706], [4.379, 3.37, 16.356], [2.276, 0.571, 19.433], [6.029, 2.008, 21.419], [4.379, 5.192, 17.218], [10.17, 7.26, 21.695], [3.461, 9.158, 19.08], [8.802, 7.263, 23.164], [6.359, 0.258, 23.231], [7.504, 9.011, 22.798], [8.755, 5.512, 21.211], [9.368, 0.16, 16.459], [1.105, 3.76, 23.233], [8.8, 0.263, 23.174], [3.501, 2.007, 21.225], [4.897, 10.626, 19.616], [0.884, 1.66, 18.513], [2.929, 9.873, 14.73], [7.507, 2.009, 22.802], [10.167, 0.263, 21.699], [3.549, 3.756, 23.182], [5.862, 0.324, 16.834], [8.486, 2.235, 19.118], [6.029, 5.511, 21.412], [6.36, 3.764, 23.227], [1.107, 7.257, 23.227], [4.388, 7.29, 19.514], [8.8, 3.762, 23.167], [0.525, 7.208, 17.81], [3.501, 5.506, 21.226], [5.318, 7.08, 16.508], [0.783, 2.011, 21.417], [6.361, 7.262, 23.226], [9.893, 0.36, 19.561], [2.318, 9.371, 16.323], [8.483, 8.951, 13.483], [3.772, 10.399, 17.372], [1.107, 6.97, 14.086], [-0.238, 3.19, 19.5], [6.022, 3.542, 15.23], [4.736, 1.217, 15.286], [8.394, 6.213, 15.753], [6.528, 4.267, 11.946], [0.757, 5.314, 14.932], [5.225, 7.189, 12.254], [7.707, 2.9, 14.861], [8.52, 4.499, 15.093], [9.827, 1.274, 11.965], [0.054, 0.948, 13.546], [8.608, 7.512, 14.561], [4.102, 4.944, 12.743], [10.168, 2.434, 14.692], [5.311, 2.173, 17.68], [4.412, 10.28, 12.493], [2.828, 3.285, 15.094], [9.575, 1.946, 17.421], [1.136, 3.633, 14.375], [3.714, 1.025, 13.688]]}, "run_times": ["melt and quench of 2 cells with the learned potential PET-MAD, 64 runs (168 atoms): 3,096 to 5,842 s each on 4 vCPUs (AMD EPYC, Intel Xeon).", "r²SCAN relaxation, 127 runs (168 atoms): 116 to 860 s each on 16 vCPUs (AMD EPYC, Intel Xeon).", "HSE06 single point, 4 runs (168 atoms): 423 to 811 s each on 16 vCPUs (AMD EPYC, Intel Xeon)."]}